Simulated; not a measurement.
{"formula": "Fr2PtPo2", "space_group": "Immm", "property": "refractive index and optical absorption", "method": {"name": "r²SCAN with spin–orbit coupling, by independent particles, with the shift that would give HSE06's gap without the coupling, and without excitons, local fields or phonons", "program": "dft", "known_error": "In our tests it missed 15 measured gaps of compounds of Tl, Pb or Bi by 0.4 eV on average, mostly too low, and eight refractive indices were 4% too high."}, "notes": ["Each transition is smeared by 0.1 eV, which limits how well an onset is placed.", "The onsets share the error of HSE06's gap. In our tests on nine compounds of Pd, Pt or Ir without moments, none an oxide, fluoride or chloride, HSE06 missed the measured gap by 0.3 eV on average, either way.", "The remaining notes are on the crystal's structure and ground state.", "Nearly all the compounds of Fr and Po from which the hull is built are copies of like elements' compounds, so a missing competing phase is likelier than usual.", "Without spin–orbit coupling, the gap in r²SCAN+rVV10 of a compound of Pb, Bi or Po can be far wider than the real one, as it is in PbTe and Bi₂Te₃.", "With spin–orbit coupling a gap in r²SCAN+rVV10 is usually too narrow, so it needn't be nearer the real one than the gap without."], "caution": "Some of these results are doubtful; see the notes after them.", "values": {"refractive_index_at_long_wavelengths": 2.89, "electronic_permittivity": 8.36, "refractive_index_at_589_nm": 3.2, "refractive_index_at_589_nm_by_polarisation": {"along a": 3.79, "along b": 3.23, "along c": 2.52}, "birefringence_at_long_wavelengths": 0.95, "birefringence_at_589_nm": 1.274, "abbe_number": null, "onset_of_direct_absorption_at_1_per_μm_eV": 1.41, "onset_above_band_gap_eV": 0.41, "onset_of_direct_absorption_at_10_per_μm_eV": 1.7, "direct_absorption_at_589_nm_per_μm": 19, "efficiency_of_an_ideal_solar_cell_0.5_μm_thick_by_direct_absorption_percent": 20.7}, "structure": {"cell": {"a": 4.145, "b": 8.559, "c": 11.65}, "sites": [["Fr", "4i", 0, 0, 0.2956], ["Pt", "2b", 0, 0.5, 0.5], ["Po", "4g", 0, 0.2109, 0]], "relaxed_in": "r²SCAN+rVV10", "starting_structure": "a guess, made by putting other elements into another crystal's structure, with its cell estimated from like compounds, by learned potentials and a fit to DFT's volumes"}, "ground_state": {"method": "r²SCAN+rVV10", "program": "dft", "energy_above_hull_meV_per_atom": 0, "magnetic_order": "none"}, "notes_on_the_results": {"notes": ["Every transition is moved up by 0.34 eV, which without the coupling would make the least direct gap 1.70 eV, as in HSE06. The coupling narrows r²SCAN's least direct gap by 0.29 eV, to 1.06 eV, which the shift makes 1.41 eV. It narrows r²SCAN's band gap by 0.25 eV, and the same change turns the 1.25 eV in HSE06 into 0.99 eV.", "The absorption at 589 nm is rough: near that height above the edge, a sum on this k-mesh without the coupling is up to 30% off the converged absorption. The absorption that is given below without the coupling is the converged one.", "Some polarisation reaches 1 per μm at 1.41 eV, and at 1.56 eV all of them do, a spread of 0.16 eV. By axis, it is first reached at 1.41 eV along a, 1.41 eV along b and 1.56 eV along c.", "Up to 8 eV, the mean ε₂, smoothed by 0.1 eV, has peaks of 8.2 at 2.4 eV and 6.4 at 5.3 eV.", "Light of 589 nm lies above the direct gap, so the index there is the real part of a complex one, which we haven't tested and which can change fast with the wavelength. The mean index doesn't rise from 656 nm to 486, where it is 3.34 and 2.76, so it has no Abbe number.", "Sunlight (AM1.5G) offers 48.6 mA/cm² above the band gap of 0.99 eV, of which a film 500 nm thick on a mirror, with no reflection at its front, absorbs 32.4 by direct transitions. With only the radiative loss of a perfect absorber with that gap, a film's efficiency would be 20.7%. With so indirect a gap a real film also absorbs with a phonon's help, as silicon does, and could be far more efficient.", "Without the coupling, by the same functional and shift, absorption would reach 1 per μm at 1.81 eV, which is 0.56 eV above its band gap of 1.25 eV; the spread between polarisations would be 0.23 eV; at 589 nm the absorption would be 3.1 per μm and the index 3.82; a film's efficiency would be 16.9%.", "HSE06's own gap with the coupling is 0.65 eV, where this spectrum takes 0.99."]}, "run_times": {"this_property": ["r²SCAN single point, 2 runs (5 atoms): 12 s (48 k-points) and 40 s (288 k-points) on 4 vCPUs (Intel Xeon).", "r²SCAN single point with band energies, 3 runs (5 atoms, 135 k-points): from 27 s (bands at 25 k-points) to 46 s (bands at 115 k-points) on 4 vCPUs (Intel Xeon), summing to 1.7 min.", "HSE06 single point with band energies (5 atoms, 135 k-points, bands at 8 k-points): 37 s on 32 vCPUs (Intel Xeon).", "r²SCAN+SOC single point with band energies (5 atoms, 80 k-points, with a search for the band edges over many further k-points): 4.0 min on 16 vCPUs (Intel Xeon).", "r²SCAN+SOC single point with independent-particle optics (5 atoms, 135 k-points, 3,645-point k-mesh for the optics, 80 empty bands): 37 min on 16 vCPUs (Intel Xeon).", "r²SCAN single point with independent-particle optics (5 atoms, 135 k-points, 3,645-point k-mesh for the optics, 40 empty bands): 3.7 min on 16 vCPUs (Intel Xeon).", "r²SCAN single point with independent-particle optics (5 atoms, 144 k-points, 40 empty bands, k·p interpolation between the k-points): 3.9 min on 4 vCPUs (Intel Xeon).", "Together these used 13 vCPU-hours."]}}